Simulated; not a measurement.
{"formula": "AuPaCl6", "space_group": "P-1", "property": "relaxed structure and formation energy", "method": {"name": "r²SCAN+rVV10", "program": "dft", "known_error": "On compounds of Pa to Cm in our tests, with or without rVV10, it missed over 50 measured formation enthalpies by 0.07 to 0.08 eV per atom and 147 volumes by 2.2% on average. Its competing phases and elements may have used any of our builds. Put on one zero, their energies agreed within 0.13 meV per atom in nine of ten, but about one magnetic run in fifty ended in another state."}, "notes": ["The values with spin–orbit coupling rest on a further run, with no atom moved. All the others leave it out. With Pa to Cm we haven't tested the coupling's effect on the formation energy against measurement, and it can differ much between functionals and between programs.", "The hull is built from a list of measured and predicted phases of these elements, in the same method. Most of those were relaxed by a learned potential and then loosely by DFT, which in a few left the potential's cell as it was.", "In our tests the cohesive energies of 22 transition metals missed by 0.4 eV per atom on average, and a compound carries its elements' errors in proportion.", "In our tests the cohesive energies of Th to Cm missed by up to 1 eV per atom.", "A label such as Cl1 counts that element's sites, in the structure's order.", "The formation energy is relative to fcc Au, tetragonal Pa and Cl₂ molecules.", "Our list of phases has no other structure of this formula, so none was compared.", "Few compounds of Pa have been made, so a missing competing phase is likelier than usual.", "Protactinium has no stable isotope, so this crystal is radioactive.", "Where empty 5f levels set the gap, that in r²SCAN+rVV10 can be far narrower than a hybrid functional's, and we haven't tested it against measurement.", "With spin–orbit coupling a gap in r²SCAN+rVV10 is usually too narrow, so it needn't be nearer the real one than the gap without."], "caution": "Some of these results are doubtful; see the notes after them.", "structure": {"cell": {"a": 6.275, "b": 6.549, "c": 6.328, "alpha": 69.75, "beta": 79.59, "gamma": 67.22}, "sites": [["Au", "1a", 0, 0, 0], ["Pa", "1e", 0.5, 0.5, 0], ["Cl", "2i", 0.1672, 0.4182, 0.2557], ["Cl", "2i", 0.2231, 0.8776, 0.7067], ["Cl", "2i", 0.5285, 0.7341, 0.2292]], "relaxed_in": "r²SCAN+rVV10", "before_relaxation": {"source": "a calculated one from the Alexandria database", "space_group": "P-1", "cell": {"a": 6.966, "b": 7.193, "c": 7.62, "alpha": 63.33, "beta": 63.73, "gamma": 63.27}, "sites": [["Au", "1a", 0, 0, 0], ["Pa", "1e", 0.5, 0.5, 0], ["Cl", "2i", 0.1429, 0.4083, 0.2387], ["Cl", "2i", 0.2809, 0.8566, 0.7425], ["Cl", "2i", 0.4433, 0.7129, 0.216]]}}, "values": {"formation_energy_eV_per_atom": -1.674, "energy_above_hull_meV_per_atom": 24, "cohesive_energy_eV_per_atom": 3.99, "band_gap_eV": 2.04, "gap_is_direct": true, "least_direct_gap_eV": 2.04, "density_g_per_cm3": 4.74, "volume_Å3_per_atom": 28.08, "magnetic_order": "none", "formation_energy_with_spin_orbit_eV_per_atom": -1.673, "band_gap_with_spin_orbit_eV": 1.76, "least_direct_gap_with_spin_orbit_eV": 1.76, "dimensions_of_bonding": 1, "is_polar": false, "nearest_neighbours_Å": {"Au–Cl": 2.3, "Pa–Cl": 2.51}, "neighbours": {"Au": "2 Cl at 2.30 Å (180° apart) [4 more Cl at 3.39 to 3.41 Å]", "Pa": "6 Cl (2 at 2.51, 2 at 2.52 and 2 at 2.69 Å) [PaCl₆ octahedron, angles 86 to 94°]", "Cl1": "1 Pa at 2.51 Å", "Cl2": "1 Au at 2.30 Å and 1 Pa at 2.69 Å", "Cl3": "1 Pa at 2.52 Å"}, "shortest_distances_of_other_pairs_Å": {"Au–Pa": 3.55}, "lowest_mixture_of_other_formulas": [{"formula": "PaCl5", "space_group": "C2/c", "share_of_atoms": 0.75, "formation_energy_eV_per_atom": -2.158, "structure_is_from": "the Materials Project"}, {"formula": "AuCl2", "space_group": "P-1", "share_of_atoms": 0.188, "formation_energy_eV_per_atom": -0.421, "structure_is_from": "the Materials Project"}, {"formula": "Au", "share_of_atoms": 0.062}], "energy_above_that_mixture_meV_per_atom": 24}, "notes_on_the_results": {"notes": ["DFT reaches this structure both by itself and after a learned potential has taken the relaxation's first steps. No distortion of lower symmetry was looked for, except any that an order of spins or orbitals brings, so the crystal may be unstable against one.", "The crystal's relaxation moved far from the starting structure.", "The strongest bonds, judged by their lengths, form chains, and the shortest contact between those is Cl–Cl at 3.49 Å.", "No moments survive from a start with parallel spins.", "The band gap is direct, at the zone-boundary point k = (0.5, 0.5, 0.5). Here k is in the reciprocal axes of the conventional cell."]}, "run_times": {"relaxation_and_ground_state": ["The learned potential PET-MAD, first guess at the structure, which DFT may not use (8 atoms): 18 s on 4 vCPUs (Intel Xeon).", "r²SCAN+rVV10 single point, 3 runs (8 atoms): from 4 s (36 k-points) to 16 s (48 k-points, spin-polarised) on 4 vCPUs, summing to 29 s.", "r²SCAN+rVV10 relaxation, 5 runs (8 atoms): from 5 s (48 k-points, 2 steps) to 24 s (48 k-points, 10 steps) on 16 vCPUs, summing to 57 s.", "r²SCAN+rVV10 single point with band energies (8 atoms, 48 k-points, bands at 177 k-points): 6 s on 16 vCPUs (Intel Xeon).", "r²SCAN+rVV10 single point with band energies (8 atoms, 48 k-points, bands at 24 k-points): 12 s on 4 vCPUs (Intel Xeon).", "r²SCAN+rVV10+SOC single point with band energies, 2 runs (8 atoms, 36 k-points): 7 s (bands at 10 k-points) and 10 s (with a search for the band edges over many further k-points) on 16 vCPUs (Intel Xeon).", "Together these used 25 vCPU-minutes."]}}